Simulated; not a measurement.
{"formula": "BaFeRuO6", "space_group": "P312", "property": "lattice thermal conductivity", "of": {"temperature_K": 300}, "method": {"name": "harmonic phonons by finite displacements in r²SCAN+U", "program": "Our DFT code for the forces and phonopy 4.13 for the interpolation, with our own scripts for the force constants and sums", "known_error": "In our tests of r²SCAN, 11 of 136 crystals with a measured structure had an imaginary mode, and in 7 crystals whose lowest mode was at 20i to 73i cm⁻¹, VASP's lay within 9 cm⁻¹ of it."}, "notes": ["The electrons are smeared by 0.15 eV, which weakens any anomaly that comes from the Fermi surface.", "r²SCAN can invent an imaginary mode in a magnetic metal: in our test it gave a stable ferromagnet (hcp Co) a large one, in two programs.", "The k-points can move a metal's low modes far: in our tests a denser mesh raised one by half in one metal, and made a large imaginary one real in another.", "The remaining notes are on the crystal's structure and ground state.", "r²SCAN+U can choose the wrong magnetic order, or give one to a crystal that really has none."], "caution": "The crystal's structure or ground state is in some doubt; see the notes after the results.", "structure": {"cell": {"a": 5.241, "c": 5.524}, "sites": [["Ba", "1a", 0, 0, 0], ["Fe", "1d", "1/3", "2/3", 0.5], ["Ru", "1f", "2/3", "1/3", 0.5], ["O", "6l", 0.4208, 0.0145, 0.7011]], "relaxed_in": "r²SCAN+U (U = 2.5 eV on Fe)", "starting_structure": "a calculated one from the Alexandria database"}, "values": {"conductivity_W_per_m_K": null}, "ground_state": {"method": "r²SCAN+U", "program": "our DFT code", "energy_above_hull_meV_per_atom": 96, "magnetic_order": "antiferromagnetic", "kind_of_order_is_decided_in_this_method": false}, "notes_on_the_results": {"notes": ["No conductivity was calculated, since the Boltzmann equation needs every phonon to be real.", "There are imaginary modes at 2 of the 4 wavevectors that were calculated. The lowest calculated mode is 43i cm⁻¹ at L. It has 43% of its kinetic energy on Ba, 34% on O and 14% on Ru, and moves the atoms mostly perpendicular to c. O moves furthest. So the crystal, as calculated, would distort at 0 K, unless zero-point motion prevents it. Heat can make such a structure stable, which harmonic phonons can't show.", "The remaining notes are on the crystal's structure and ground state.", "Another structure of this formula, one from Alexandria in space group P312 too, with much the same sites but 3% smaller in volume, lies 23 meV per atom below the crystal.", "The magnetic order is undecided, since the lowest states are too close to rank with confidence.", "The Ru ions lie on a symmetry axis and, by a rough count from the net moment, may have their d level partly filled, and no run started from a Jahn–Teller distortion that alternates from ion to ion. So r²SCAN+U could have missed a gap that needs such a distortion, or an order of the orbitals or charges.", "The crystal comes out as a metal with its U, which suits insulators: a U favours moments, and an order of charges or orbitals that would open a gap can be missed.", "The ground state leaves out spin–orbit coupling, which is strong on Ru, and can change or remove the moments, and with them the order and any gap."]}, "run_times": {"this_property": ["Our DFT code, r²SCAN+U single point, 62 runs (spin-polarised): from 23 s (18 atoms, 324 k-points) to 4.9 min (36 atoms, 384 k-points) on 16 vCPUs (AMD EPYC), summing to 2.2 h.", "phonopy, phonon spectrum and thermal properties from given force constants (9 atoms): 2 s on 4 vCPUs (AMD EPYC).", "phonopy, phonon density of states from given force constants (9 atoms): 2 s on 4 vCPUs (AMD EPYC).", "Together these used 35 vCPU-hours."]}}